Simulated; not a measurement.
{"formula": "C10H17N3O5S", "space_group": "P2_1", "property": "relaxed structure and formation energy", "method": {"name": "r²SCAN+rVV10", "program": "dft", "known_error": "On molecular and organic crystals with hydrogen in our tests, none with a Hubbard U, it put 14 formation energies 0.1 eV per atom below their measured enthalpies, and made volumes 5% too small, on average. Its competing phases and elements may have used any of our builds. Put on one zero, their energies agreed within 0.13 meV per atom in nine of ten, but about one magnetic run in fifty ended in another state."}, "notes": ["The hull is built from a list of measured and predicted phases of these elements, in the same method. Most of those were relaxed by a learned potential and then loosely by DFT, which in a few left the potential's cell as it was.", "The formation energy leaves out zero-point energy, which matters with so much hydrogen, and in our tests those of compounds rich in N–H bonds lay 0.06 to 0.19 eV per atom below their measured enthalpies.", "The cohesive energy is relative to free atoms, and not to free molecules.", "An organic compound can lie far above the hull and still keep, since its bonds change only over high barriers.", "The groups are judged by their atoms' distances, and leave out bonds to metals.", "A label such as C1 counts that element's sites, in the structure's order.", "The formation energy is relative to graphite, H₂ molecules, O₂ molecules, N₂ molecules and orthorhombic S₈.", "Our list of phases has no other structure of this formula, so none was compared.", "In a crystal of molecules, the gap in r²SCAN+rVV10 was typically 35 to 45% narrower than by G₀W₀ in our tests."], "values": {"formation_energy_eV_per_atom": -0.386, "energy_above_hull_meV_per_atom": 177, "cohesive_energy_eV_per_atom": 4.51, "band_gap_eV": 2.62, "gap_is_direct": true, "least_direct_gap_eV": 2.62, "density_g_per_cm3": 1.55, "volume_Å3_per_atom": 8.64, "magnetic_order": "none", "covalent_groups_of_non_metals_per_formula_unit": {"C10H13N3O3S": 1, "H2O": 2}, "dimensions_of_bonding": 0, "is_polar": true, "nearest_neighbours_Å": {"H–O": 0.97, "H–N": 1.01, "C–H": 1.08, "C–N": 1.3, "C–O": 1.34, "C–C": 1.38, "C–S": 1.71}, "neighbours": {"C1, C3 and C9": "1 O at 1.34 to 1.36 Å and 2 C at 1.38 to 1.42 Å", "C2 and C6": "1 H at 1.08 Å and 2 C at 1.38 to 1.39 Å (C–C–C 119°)", "C4": "2 N at 1.33 and 1.35 Å (118° apart) and 1 S at 1.71 Å", "C5": "3 H at 1.09 Å and 1 C at 1.52 Å", "C7": "2 H at 1.09 Å (108° apart), 1 N at 1.45 Å and 1 C at 1.52 Å (N–C–C 112°)", "C8": "3 C (1 at 1.41, 1 at 1.42 and 1 at 1.43 Å)", "C10": "1 H at 1.09 Å, 1 N at 1.30 Å and 1 C at 1.43 Å (N–C–C 123°)", "H1, H3, H5, H7, H8, H10, H11 and H16": "1 C at 1.08 to 1.09 Å", "H2": "1 N at 1.01 Å, facing 1 O at 2.10 Å (N–H···O 136°)", "H4 and H17": "1 O at 0.98 to 1.01 Å, facing 1 O at 1.54 to 1.74 Å (O–H···O 174 to 178°)", "H6 and H15": "1 O at 0.97 Å, facing 1 O at 2.07 to 2.09 Å (O–H···O 143 to 150°)", "H9": "1 O at 0.98 Å, facing 1 S at 2.28 Å (O–H···S 166°)", "H12": "1 N at 1.03 Å, facing 1 O at 1.90 Å (N–H···O 170°)", "H13": "1 O at 0.99 Å, facing 1 N at 1.80 Å (O–H···N 146°)", "H14": "1 O at 0.98 Å, facing 1 S at 2.23 Å (O–H···S 174°)", "O1, O2 and O3": "1 H at 0.97 to 1.01 Å and 1 C at 1.34 to 1.36 Å", "O4 and O5": "2 H at 0.97 to 0.98 Å (104 to 106° apart)", "N1": "1 H at 1.01 Å and 2 C at 1.33 and 1.45 Å (C–N–C 126°)", "N2": "1 H at 1.03 Å, 1 C at 1.35 Å and 1 N at 1.37 Å (C–N–N 123°)", "N3": "1 C at 1.30 Å and 1 N at 1.37 Å (C–N–N 114°)", "S": "1 C at 1.71 Å"}, "lowest_mixture_of_other_formulas": [{"formula": "(NH4)2CO3·H2O", "space_group": "Pnma", "share_of_atoms": 0.394, "formation_energy_eV_per_atom": -0.855, "structure_is_from": "OQMD"}, {"formula": "C", "share_of_atoms": 0.255}, {"formula": "(NH4)2S", "space_group": "Fm-3m", "share_of_atoms": 0.178, "formation_energy_eV_per_atom": -0.377, "structure_is_from": "OQMD"}, {"formula": "H2O", "space_group": "R-3", "share_of_atoms": 0.139, "formation_energy_eV_per_atom": -1.067, "structure_is_from": "the Materials Project"}, {"formula": "(NH4)2S5", "space_group": "P2_1/c", "share_of_atoms": 0.035, "formation_energy_eV_per_atom": -0.3, "structure_is_from": "the Materials Project"}], "energy_above_that_mixture_meV_per_atom": 177}, "structure": {"cell": {"a": 4.599, "b": 10.158, "c": 13.464, "beta": 98.41}, "sites": [["C", "2a", 0.0191, 0, 0.4611], ["C", "2a", 0.0745, 0.4666, 0.6386], ["C", "2a", 0.0566, 0.0271, 0.2865], ["C", "2a", 0.0715, 0.8988, 0.8424], ["C", "2a", 0.1706, 0.68, 0.2967], ["C", "2a", 0.236, 0.0948, 0.4875], ["C", "2a", 0.2759, 0.5505, 0.2589], ["C", "2a", 0.2795, 0.1232, 0.3103], ["C", "2a", 0.3602, 0.1566, 0.4124], ["C", "2a", 0.4108, 0.1807, 0.231], ["H", "2a", -0.0147, 0.7179, 0.2445], ["H", "2a", 0.0293, 0.92, 0.6926], ["H", "2a", 0.1045, 0.669, 0.3707], ["H", "2a", 0.2014, 0.4407, 0.8232], ["H", "2a", 0.2451, 0.3937, 0.6583], ["H", "2a", 0.2648, 0.3873, 0.4867], ["H", "2a", 0.3038, 0.1219, 0.5651], ["H", "2a", 0.3456, 0.7531, 0.302], ["H", "2a", 0.3136, 0.1013, 0.9762], ["H", "2a", 0.3289, 0.1481, 0.155], ["H", "2a", 0.3581, 0.563, 0.1877], ["H", "2a", 0.3684, 0.763, 0.9072], ["H", "2a", 0.3574, 0.7807, 0.6202], ["H", "2a", 0.354, 0.5926, 0.0294], ["H", "2a", 0.3326, 0.8997, 0.1396], ["H", "2a", 0.4547, 0.5096, 0.3125], ["H", "2a", 0.4794, 0.2872, 0.8974], ["O", "2a", -0.0193, 0.9978, 0.1891], ["O", "2a", 0.0957, 0.4421, 0.4626], ["O", "2a", 0.4424, 0.7537, 0.5601], ["O", "2a", 0.4798, 0.355, 0.8452], ["O", "2a", 0.4911, 0.1557, 0.9808], ["N", "2a", 0.0422, 0.4534, 0.2443], ["N", "2a", 0.2807, 0.8065, 0.8407], ["N", "2a", 0.3791, 0.7672, 0.7544], ["S", "2a", 0.025, 0.4354, 0.0428]], "relaxed_in": "r²SCAN+rVV10", "before_relaxation": {"source": "a measured one from the Crystallography Open Database", "space_group": "P2_1", "cell": {"a": 4.665, "b": 10.401, "c": 13.538, "beta": 98.67}, "sites": [["C", "2a", 0.0256, 0, 0.4594], ["C", "2a", 0.0611, 0.4663, 0.6398], ["C", "2a", 0.0697, 0.027, 0.2869], ["C", "2a", 0.0743, 0.8935, 0.8403], ["C", "2a", 0.162, 0.672, 0.2869], ["C", "2a", 0.2317, 0.095, 0.4865], ["C", "2a", 0.2695, 0.5417, 0.2597], ["C", "2a", 0.2848, 0.1224, 0.3113], ["C", "2a", 0.3575, 0.1562, 0.4127], ["C", "2a", 0.4158, 0.1797, 0.232], ["H", "2a", 0.0113, 0.7019, 0.2335], ["H", "2a", 0.024, 0.9156, 0.7022], ["H", "2a", 0.0812, 0.6654, 0.3495], ["H", "2a", 0.144, 0.4474, 0.8215], ["H", "2a", 0.2068, 0.403, 0.6573], ["H", "2a", 0.22, 0.3924, 0.4894], ["H", "2a", 0.2859, 0.1177, 0.5547], ["H", "2a", 0.3236, 0.7332, 0.2953], ["H", "2a", 0.338, 0.1084, 0.978], ["H", "2a", 0.3477, 0.1541, 0.1652], ["H", "2a", 0.3548, 0.5492, 0.1973], ["H", "2a", 0.36, 0.7714, 0.8954], ["H", "2a", 0.368, 0.7764, 0.6055], ["H", "2a", 0.373, 0.6015, 0.0304], ["H", "2a", 0.378, 0.8974, 0.1412], ["H", "2a", 0.4242, 0.5126, 0.3133], ["H", "2a", 0.476, 0.2963, 0.8908], ["O", "2a", 0.0005, 0.9973, 0.189], ["O", "2a", 0.0886, 0.4416, 0.4645], ["O", "2a", 0.452, 0.7528, 0.5575], ["O", "2a", 0.4643, 0.3574, 0.8496], ["O", "2a", 0.4923, 0.1502, 0.9809], ["N", "2a", 0.0378, 0.446, 0.2459], ["N", "2a", 0.2813, 0.8034, 0.8395], ["N", "2a", 0.3784, 0.7642, 0.7529], ["S", "2a", 0.0216, 0.4304, 0.0461]]}}, "measured": ["Measured at 100 K: a = 4.665 Å, b = 10.401 Å, c = 13.538 Å and β = 98.67° (Shawish et al., Acta Crystallographica E, 2010; COD 2228102). The relaxed volume is 4.2% smaller. In the measured cell, the relaxed fractional coordinates put every atom but H within 0.15 Å of its measured place, and every H within 0.30 Å. A measured place of H is often rough, above all where it was found with X-rays, which hardly see H and put it too near the atom that it is bonded to."], "notes_on_the_results": {"notes": ["DFT reaches this structure both by itself and after a learned potential has taken the relaxation's first steps. No distortion of lower symmetry was looked for, except any that an order of spins or orbitals brings, so the crystal may be unstable against one.", "The strongest bonds, judged by their lengths, form separate C₁₀H₁₃O₃N₃S and H₂O groups, and the shortest contact between those is H–O at 1.54 Å. Between atoms other than H it is O–O at 2.55 Å.", "No moments survive from a start with parallel spins.", "The band gap is direct, at the zone-boundary point k = (0.5, 0, 0). The valence bands are as high at the zone-boundary point k = (0.5, 0.5, −0.5), to within 0.01 eV. Here k is in the reciprocal axes of the conventional cell."]}, "run_times": {"relaxation_and_ground_state": ["The learned potential PET-MAD, first guess at the structure, which DFT may not use (72 atoms): 54 s on 4 vCPUs (AMD EPYC).", "r²SCAN+rVV10 single point, 2 runs (72 atoms, 20 k-points, spin-polarised): 22 to 23 s each on 16 vCPUs.", "r²SCAN+rVV10 relaxation, 4 runs (72 atoms): from 33 s (12 k-points, 7 steps) to 50 s (12 k-points, 12 steps) on 16 vCPUs, summing to 2.6 min.", "r²SCAN+rVV10 single point with band energies, 2 runs (72 atoms, 20 k-points): 17 s (bands at 32 k-points) and 1.7 min (bands at 68 k-points) on 16 vCPUs.", "Together these used 89 vCPU-minutes."]}}